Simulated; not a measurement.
{"formula": "HfZr2TaN4", "space_group": "P2/m", "property": "relaxed structure and formation energy", "method": {"name": "r²SCAN", "program": "dft", "known_error": "On compounds other than oxides and halides in our tests, it missed measured formation enthalpies by 0.06 eV per atom and volumes by 1.6% on average. Its competing phases and elements may have used any of our builds. Put on one zero, their energies agreed within 0.13 meV per atom in nine of ten, but about one magnetic run in fifty ended in another state."}, "notes": ["A learned potential took the relaxation's first steps, and DFT finished it. No distortion of lower symmetry was looked for, except any that an order of spins or orbitals brings, so the crystal may be unstable against one.", "The values with spin–orbit coupling rest on a further run, with no atom moved. All the others leave it out.", "The hull is built from a list of measured and predicted phases of these elements, in the same method. Most of those were relaxed by a learned potential and then loosely by DFT, which in a few left the potential's cell as it was.", "In our tests the cohesive energies of 22 transition metals missed by 0.4 eV per atom on average, and a compound carries its elements' errors in proportion.", "The states at the Fermi level are averaged over about 0.1 eV.", "A label such as Zr1 counts that element's sites, in the structure's order.", "The formation energy is relative to hcp Hf, ω-Zr (lower in r²SCAN than its usual form), bcc Ta and N₂ molecules.", "Our list of phases has no other structure of this formula, so none was compared."], "structure": {"cell": {"a": 5.531, "b": 3.194, "c": 5.541, "beta": 109.42}, "sites": [["Hf", "1a", 0, 0, 0], ["Zr", "1f", 0, 0.5, 0.5], ["Zr", "1g", 0.5, 0, 0.5], ["Ta", "1e", 0.5, 0.5, 0], ["N", "2m", 0.2557, 0, 0.7626], ["N", "2n", 0.2473, 0.5, 0.2385]], "relaxed_in": "r²SCAN", "before_relaxation": {"source": "a calculated one from the Alexandria database", "space_group": "P2/m", "cell": {"a": 5.561, "b": 3.21, "c": 5.577, "beta": 109.51}, "sites": [["Hf", "1a", 0, 0, 0], ["Zr", "1f", 0, 0.5, 0.5], ["Zr", "1g", 0.5, 0, 0.5], ["Ta", "1e", 0.5, 0.5, 0], ["N", "2m", 0.257, 0, 0.7651], ["N", "2n", 0.2473, 0.5, 0.2353]]}}, "values": {"formation_energy_eV_per_atom": -1.697, "energy_above_hull_meV_per_atom": 115, "cohesive_energy_eV_per_atom": 7.3, "band_gap_eV": 0.0, "states_at_fermi_level_per_eV_per_atom": 0.34, "unenhanced_sommerfeld_coefficient_mJ_per_K2_per_mol_of_atoms": 0.81, "density_g_per_cm3": 10.76, "volume_Å3_per_atom": 11.54, "magnetic_order": "none", "formation_energy_with_spin_orbit_eV_per_atom": -1.693, "band_gap_with_spin_orbit_eV": 0.0, "states_at_fermi_level_with_spin_orbit_per_eV_per_atom": 0.34, "dimensions_of_bonding": 3, "is_polar": false, "nearest_neighbours_Å": {"Ta–N": 2.22, "Hf–N": 2.23, "Zr–N": 2.29}, "neighbours": {"Hf": "6 N at 2.23 Å, 4 Ta at 3.19 Å, 2 Hf at 3.19 Å and 6 Zr at 3.20 Å [HfN₆ octahedron]", "Zr1": "6 N at 2.30 Å, 6 Zr at 3.19 Å, 4 Hf at 3.20 Å and 2 Ta at 3.20 Å [ZrN₆ octahedron]", "Zr2": "6 N at 2.29 Å, 6 Zr at 3.19 Å, 4 Ta at 3.20 Å and 2 Hf at 3.20 Å [ZrN₆ octahedron]", "Ta": "6 N at 2.22 Å, 4 Hf at 3.19 Å, 2 Ta at 3.19 Å and 6 Zr at 3.20 Å [TaN₆ octahedron]", "N1": "2 Ta at 2.22 Å, 1 Hf at 2.23 Å and 3 Zr (1 at 2.29 and 2 at 2.30 Å)", "N2": "1 Ta at 2.22 Å, 2 Hf at 2.23 Å and 3 Zr (2 at 2.29 and 1 at 2.30 Å)"}, "lowest_mixture_of_other_formulas": [{"formula": "HfZrN2", "space_group": "P6_3/mmc", "share_of_atoms": 0.5, "formation_energy_eV_per_atom": -1.97, "structure_is_from": "Alexandria"}, {"formula": "TaN", "space_group": "P-62m", "share_of_atoms": 0.25, "formation_energy_eV_per_atom": -1.359, "structure_is_from": "the Materials Project"}, {"formula": "ZrN", "space_group": "P6_3/mmc", "share_of_atoms": 0.25, "formation_energy_eV_per_atom": -1.953, "structure_is_from": "our own calculations"}], "energy_above_that_mixture_meV_per_atom": 115}, "notes_on_the_results": {"notes": ["Through its 6 N, Hf shares edges with 2 Hf, 6 Zr and 4 Ta, and corners with 6 Zr. Through its 6 N, Zr1 shares edges with 4 Hf, 6 Zr and 2 Ta, and corners with 6 Ta. Through its 6 N, Zr2 shares edges with 2 Hf, 6 Zr and 4 Ta, and corners with 6 Hf. Through its 6 N, Ta shares edges with 4 Hf, 6 Zr and 2 Ta, and corners with 6 Zr.", "The ZrN in the mixture lies 16 meV per atom below a measured form, which is in space group Fm-3m (COD 1538058).", "No lower state came from starting with parallel or opposed spins."]}, "run_times": {"relaxation_and_ground_state": ["The learned potential PET-MAD, first guess at the structure, which DFT may not use (8 atoms): 12 s on 4 vCPUs (AMD EPYC).", "r²SCAN single point, 7 runs (8 atoms): from 9 s (336 k-points, light settings) to 21 s (336 k-points, spin-polarised, light settings) on 4 vCPUs, summing to 99 s.", "r²SCAN single point, 6 runs: from 8 s (8 atoms, 1,008 k-points) to 13 s (16 atoms, 196 k-points, spin-polarised, light settings) on 16 vCPUs, summing to 67 s.", "r²SCAN relaxation, 2 runs (8 atoms): 12 s (384 k-points, 6 steps) and 16 s (1,008 k-points, 5 steps) on 16 vCPUs (AMD EPYC).", "r²SCAN single point with band energies (8 atoms, 432 k-points, bands at 694 k-points): 11 s on 16 vCPUs (AMD EPYC).", "r²SCAN single point with density of states (8 atoms, 250 k-points, 2,000-point k-mesh for the density of states): 9 s on 16 vCPUs (AMD EPYC).", "r²SCAN+SOC single point with density of states (8 atoms, 250 k-points, 2,000-point k-mesh for the density of states): 35 s on 16 vCPUs (AMD EPYC).", "Together these used 47 vCPU-minutes."]}}